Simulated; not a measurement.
{"formula": "C6H12O2", "space_group": "P-1", "property": "point defect", "of": {"defect": "O vacancy", "site": ["O", "2i", 0.3467, 0.6984, 0.2997]}, "method": {"name": "r²SCAN+rVV10 supercell at one k-point, searched from several starting structures in PBEsol, corrected for its size, and set against HSE06's band edges", "program": "VASP 6.6.1, with our DFT code for the band edges and the permittivity, and pydefect 0.10.1 for the correction", "known_error": "Seven anion vacancies' levels were 0.6 eV from measured ones on average; formation energies were 0.5 eV off for Schottky and Frenkel pairs, nearly all in halides, and a like calculation of neutral oxygen vacancies was 0.8 eV off."}, "notes": ["Charges from +2 to −2 were calculated, in a supercell of 120 atoms whose images lie 9.3 Å apart. There, at one mean-value k-point, away from Γ, VASP relaxed 16 defect structures with PBEsol, and then, with r²SCAN+rVV10, the best at each charge that the defect held. A relaxation stops, often at its first step in the second functional, once it is predicted to gain under 4 meV more in the first or 8 meV in the second, and that gain is counted. One that runs out of steps may have up to 50 meV left. The size correction (after Kumagai and Oba) uses a static permittivity of 2.5 to 2.9 by axis. Of two sites it is on the one that is lowest at a charge of 0, by 2.56 eV in PBEsol. Its other charges were started only there, and on another site its levels may differ.", "Only the nearest neighbours are listed, so longer bonds may be left out.", "The remaining notes are on the crystal's structure and ground state.", "In a crystal of molecules, the gap in r²SCAN+rVV10 was typically 35 to 45% narrower than by G₀W₀ in our tests."], "caution": "Some of these results are doubtful; see the notes after them.", "values": {"stable_charges": null, "transition_levels": null, "formation_energy_with_fermi_level_at_valence_band_top_eV": null, "formation_energy_with_fermi_level_in_mid_gap_eV": null}, "structure": {"cell": {"a": 4.697, "b": 7.407, "c": 9.674, "alpha": 100.47, "beta": 95.2, "gamma": 98.62}, "sites": [["C", "2i", 0.0385, 0.3184, 0.1473], ["C", "2i", 0.0726, 0.5388, 0.7459], ["C", "2i", 0.1604, 0.5754, 0.3672], ["C", "2i", 0.2009, 0.7831, 0.9696], ["C", "2i", 0.2587, 0.064, 0.6949], ["C", "2i", 0.4275, 0.1916, 0.617], ["H", "2i", 0.0715, 0.6615, 0.451], ["H", "2i", 0.1267, 0.8893, 0.0451], ["H", "2i", 0.0375, 0.0189, 0.6427], ["H", "2i", 0.1287, 0.2196, 0.2031], ["H", "2i", 0.1777, 0.4454, 0.8015], ["H", "2i", 0.2404, 0.61, 0.6933], ["H", "2i", 0.2183, 0.3886, 0.1014], ["H", "2i", 0.2626, 0.1288, 0.8057], ["H", "2i", 0.2816, 0.686, 0.0297], ["H", "2i", 0.2912, 0.487, 0.4146], ["H", "2i", 0.3842, 0.8516, 0.9255], ["H", "2i", 0.3632, 0.9411, 0.6905], ["O", "2i", 0.3467, 0.6984, 0.2997], ["O", "2i", 0.3732, 0.1954, 0.4923]], "relaxed_in": "r²SCAN+rVV10", "starting_structure": "a measured one from the Crystallography Open Database"}, "ground_state": {"method": "r²SCAN+rVV10", "program": "our DFT code", "energy_above_hull_meV_per_atom": 97, "magnetic_order": "none"}, "notes_on_the_results": {"notes": ["The band edges are HSE06's, by our DFT code, 7.1 eV apart. Aligned by the mean electrostatic potential, HSE06's valence-band top lies 0.86 eV below r²SCAN+rVV10's, and its conduction-band bottom 0.53 eV above r²SCAN+rVV10's, whose gap is 5.73 eV with the supercell's settings. Unless it is said below, a deep level stays put while those edges move, so its depth changes by that edge's shift.", "The defect's levels aren't settled, since at a charge of +2 a run didn't finish or didn't settle.", "The study goes on without counting those runs of the defect, so none of the numbers below is settled. As the Fermi level rises through the gap, the defect's charge goes from +2 to 0, then −1. (+2/0) lies 0.47 eV above the valence-band top and 6.66 eV below the conduction-band bottom. It takes more than one electron at once (negative U), and there the charge +1 lies 0.93 eV higher. (0/−1) lies 6.60 eV above the valence-band top and 0.52 eV below the conduction-band bottom.", "At a charge of 0, one H atom nearby moves 1.2 Å towards the site, and then has 1 C at 1.09 Å, while 6 other H atoms move 0.6 to 1.2 Å towards the site, and two C have formed a bond of 1.51 Å. At a charge of −1, with one unpaired electron and 50% of the atoms' spin on one C, one H atom nearby moves 1.2 Å towards the site, and then has 1 C at 1.10 Å, while 7 other H atoms move 0.6 to 1.0 Å towards the site, and two C have formed a bond of 1.50 Å. At a charge of +2, one O atom nearby moves 1.3 Å, and then has 2 C at 1.31 to 1.48 Å, and 4 atoms have between them formed 1 C–H bond of 1.13 Å and 1 C–O bond of 1.48 Å.", "Formation energy, not settled: −0.02 eV with the Fermi level in mid-gap (−0.95 eV at the valence-band top and −0.54 eV at the conduction-band bottom), with a chemical potential, counted from the element at 0 K, of −2.56 eV for O, in equilibrium with elemental C, solid CH₄ from the Materials Project and solid H₂O from the Materials Project. By these energies the crystal can't form from H₂ and O₂ at 1000 K and 1 bar (−0.71 eV for H and −1.10 eV for O), so, of the growths that its competing phases allow, the one that needs the least of those gases is taken, whether or not it is the best. Where the energy is below zero, the defect would form until it had moved the Fermi level. These energies put the crystal 97 meV per atom above its competing phases of other formulas, so it is taken as level with them, which narrows the chemical potentials' range or fixes them.", "At a charge of −1 the defect can capture a hole from the valence-band top, which frees 6.60 eV. Its luminescence isn't settled, since its levels aren't, so these numbers are only for information. The atoms then move, by 2.9 amu^½ Å in mass-weighted distance, and give 0.69 eV to phonons, so the emission peaks at 5.91 eV. Of that relaxation, 0.10 eV is the correction for the cell's size, mostly for the ions' polarisation beyond it. The motion and its forces are only those within the cell. By the forces that set off that motion, the phonons' mean energy is 138 meV, and so the Huang–Rhys factor is 5.0. That makes the band 0.73 eV wide at half its height in the cold, and 0.73 eV at 300 K. The two states' parabolas cross 12.6 eV up, which is the classical barrier to capture without light. Any error in HSE06's gap passes into these energies.", "At a charge of +2 at least one starting structure didn't settle, or rearranged the whole cell, and is left out. (+2/0) lies inside r²SCAN+rVV10's own valence band, and is in the gap only if it really stays put while that edge moves to HSE06's.", "The remaining notes are on the crystal's structure and ground state.", "Its volume ends 8% smaller than in the measured structure from which it began. The calculation leaves out thermal and zero-point expansion.", "Another structure of this formula, a measured one (COD 4502413) in space group P2_1/c, made of separate C₆H₁₂O₂ molecules whose atoms are bonded differently, lies 6 meV per atom below the crystal."]}, "run_times": {"this_property": ["Our DFT code, r²SCAN single point, 2 runs (40 atoms): 5 s (30 k-points) and 6 s (140 k-points) on 16 vCPUs (AMD EPYC).", "Our DFT code, r²SCAN single point with band energies, 3 runs (40 atoms): from 8 s (30 k-points, bands at 138 k-points) to 11 s (72 k-points, bands at 4 k-points) on 16 vCPUs, summing to 27 s.", "Our DFT code, HSE06 single point with band energies (40 atoms, 20 k-points, bands at 4 k-points): 3.4 min on 16 vCPUs (Intel Xeon).", "Our DFT code, r²SCAN DFPT Γ-point phonons, permittivity and Born charges with their ground state (40 atoms, 30 k-points, further k-points of its own for the field's response): 73 s on 16 vCPUs (Intel Xeon).", "pydefect, finite-size charge corrections, 17 runs: 2 to 3 s each on 4 vCPUs, summing to 36 s.", "Its runs, timed or not, include those on the perfect crystal, and any on an element, but not those behind its hull of competing phases."]}}